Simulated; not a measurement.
{"material": "Pt(001) on BaO-ended BaZrO₃(001) (cubic perovskite structure)", "family": "metal films on oxides and halides", "design": {"metal": "Pt(001)", "substrate": "BaZrO3(001):BaO"}, "interface": "Pt(001) on BaO-ended BaZrO₃(001) (cubic perovskite structure)", "metal_structure": "fcc", "model": "A clean film on a clean face, at 0 K. It is strained to a common cell with at least six of its atoms to a layer, and never to a smaller one or a multiple of that, even where the two lattices match, so it usually meets the face at many different sites. The work of adhesion is the work to part them, or twice the metal's surface energy if that is less. The contact angle follows from it by the Young–Dupré equation.", "method": "r²SCAN+rVV10 with PAW at 450 eV, in the DFT code. The learned potential PET-MAD searched for the face's reconstruction and the film's placing, and DFT relaxed the lowest that it found, with the ceramic's lower half held and the film's outer layers rigid. There is no dipole correction. Each material's crystal and surface energy, and an insulator's band edges, were calculated once beforehand, and aren't among this design's timed runs.", "check_against_measurements": {"summary": "The work of adhesion was compared with published wetting, mostly read at second hand (Harding 1970, Ogino 1973, Li 1992, Gladkikh 2015, and others). Nearly all is of liquid drops, whose works were divided by 0.78, the median ratio of the liquids' measured tensions to the calculated surface energies. On 46 pairs, changes were 0.73 J/m² off, against 0.84 for predicting none, but changes of substrate alone were no better than predicting none, and Fe, Co and Ni on silica came out about 1 J/m² too low. So the least change is supported only for a change of metal. A single contact angle, fitted to all pairs, does better, at 0.60. Pairs that reacted in the laboratory were left out, though some are allowed here, such as Ti on MgO. The angle was not scored, and the height and the barrier are unchecked. Three pairs that were found later, on Y₂O₃ and BaTiO₃, were missed by 0.4 to 0.6 J/m², and leave those figures nearly as they are. Only 16 of the listed crystals were compared, so the rest are unchecked, as are films of Sb, Bi and compounds.", "properties": {"work of adhesion": {"bar": "missed, with an error in a change of 0.73 J/m² where at most 0.45 was allowed, and 73% of signs right where 80% were needed", "least_change_taken_as_resolved": "0.8 J/m²"}}, "failed": {"a work of adhesion's change between two substrates": "an error in a change of 0.68 J/m², against a bar of 0.45 and 0.60 for predicting no change"}}, "work_of_adhesion_J_per_m2": 1.35, "work_to_part_J_per_m2": 1.35, "work_to_part_before_sides_relax_J_per_m2": 1.96, "work_to_part_by_PET_MAD_J_per_m2": 1.0, "given_back_as_sides_relax_J_per_m2": {"film": 0.57, "ceramic": 0.05}, "contact_angle_degrees": 117, "metal_surface_energy_J_per_m2": 2.5, "ceramic_surface_energy_mean_of_both_faces_J_per_m2": 1.36, "first_layer_above_highest_ceramic_atom_angstrom": 2.45, "first_layer_to_nearest_ceramic_atom": {"Pt–Ba": {"least_angstrom": 2.95, "mean_angstrom": 3.19, "film_atoms": 9, "film_atoms_near_the_least": 9, "near_means_within_angstrom": 0.35}, "Pt–O": {"least_angstrom": 2.1, "mean_angstrom": 2.99, "film_atoms": 9, "film_atoms_near_the_least": 4, "near_means_within_angstrom": 0.35}, "Pt–Zr": {"least_angstrom": 4.16, "mean_angstrom": 4.85, "film_atoms": 9, "film_atoms_near_the_least": 4, "near_means_within_angstrom": 0.35}}, "in_the_top_angstrom_of_a_cell_of_the_bare_face": "1 O and 1 Ba", "area_angstrom2": 70.3, "film_principal_strains": [0.0071, 0.0071], "angle_as_laid_between_film_shortest_in_plane_bond_and_face_shortest_repeat_degrees": 0.0, "k_mesh": [3, 3, 1], "electron_barrier_with_HSE06_edges_eV": 2.06, "ceramic_HSE06_gap_on_its_mesh_eV": 4.71, "barrier_range_over_the_middle_atoms_eV": 0.79, "barrier_definition": "The bulk's HSE06 conduction edge, lined up on the electrostatic potential at the slab's middle atoms, less the slab's r²SCAN+rVV10 Fermi level. The range is the span of those atoms' line-ups. That span is between single sites of a thin, relaxed slab, and isn't the mean's error. In 173 test designs the innermost atoms alone moved the mean by at most about 0.25 eV.", "bulk_HSE06_and_r2SCAN_edges_seconds_on_16_CPUs": 10, "structure_relaxed_by_PET_MAD": {"cell_angstrom": [[8.387, 0.0, 0.0], [0.0, 8.387, 0.0], [0.0, 0.0, 25.657]], "elements": ["Ba", "Ba", "Ba", "Ba", "O", "O", "O", "O", "Zr", "Zr", "Zr", "Zr", "O", "O", "O", "O", "O", "O", "O", "O", "Ba", "Ba", "Ba", "Ba", "O", "O", "O", "O", "Zr", "Zr", "Zr", "Zr", "O", "O", "O", "O", "O", "O", "O", "O", "Pt", "Pt", "Pt", "Pt", "Pt", "Pt", "Pt", "Pt", "Pt", "Pt", "Pt", "Pt", "Pt", "Pt", "Pt", "Pt", "Pt", "Pt", "Pt", "Pt", "Pt", "Pt", "Pt", "Pt", "Pt", "Pt", "Pt", "Pt", "Pt", "Pt", "Pt", "Pt", "Pt", "Pt", "Pt", "Pt"], "positions_angstrom": [[8.381, 0.005, 11.707], [8.383, 4.191, 11.612], [4.192, -0.001, 11.611], [4.192, 4.194, 11.48], [2.164, 6.221, 11.707], [2.158, 2.157, 11.708], [6.221, 6.222, 11.707], [6.227, 2.16, 11.708], [2.092, 6.293, 9.636], [2.092, 2.094, 9.635], [6.291, 6.293, 9.635], [6.292, 2.094, 9.636], [-0.0, 6.298, 9.647], [-0.0, 2.085, 9.645], [4.193, 6.303, 9.561], [4.193, 2.079, 9.564], [2.085, -0.001, 9.648], [2.084, 4.192, 9.564], [6.302, -0.0, 9.648], [6.303, 4.193, 9.564], [0.0, 0.0, 7.491], [0.0, 4.193, 7.491], [4.193, 0.0, 7.491], [4.193, 4.193, 7.491], [2.097, 6.29, 7.491], [2.097, 2.097, 7.491], [6.29, 6.29, 7.491], [6.29, 2.097, 7.491], [2.097, 6.29, 5.516], [2.097, 2.097, 5.516], [6.29, 6.29, 5.516], [6.29, 2.097, 5.516], [8.386, 6.29, 5.502], [8.386, 2.097, 5.502], [4.193, 6.29, 5.502], [4.193, 2.097, 5.502], [2.096, 8.386, 5.5], [2.096, 4.193, 5.5], [6.29, 8.386, 5.5], [6.29, 4.193, 5.5], [10.923, 10.914, 13.725], [11.206, 8.382, 14.507], [10.913, 14.247, 13.724], [8.389, 11.193, 14.507], [8.387, 8.372, 14.657], [8.389, 13.94, 14.512], [14.236, 10.917, 13.729], [13.955, 8.379, 14.505], [14.249, 14.239, 13.726], [12.576, 12.583, 15.038], [12.578, 10.069, 16.134], [12.576, 6.697, 16.145], [10.072, 12.566, 16.144], [9.862, 9.852, 16.321], [9.866, 6.895, 16.318], [6.7, 12.565, 16.141], [6.906, 9.851, 16.318], [6.903, 6.894, 16.318], [11.18, 11.168, 18.194], [11.18, 8.373, 18.194], [11.18, 13.964, 18.194], [8.385, 11.168, 18.194], [8.385, 8.373, 18.194], [8.385, 13.964, 18.194], [13.976, 11.168, 18.194], [13.976, 8.373, 18.194], [13.976, 13.964, 18.194], [12.578, 12.566, 20.157], [12.578, 9.771, 20.157], [12.578, 6.975, 20.157], [9.782, 12.566, 20.157], [9.782, 9.771, 20.157], [9.782, 6.975, 20.157], [6.987, 12.566, 20.157], [6.987, 9.771, 20.157], [6.987, 6.975, 20.157]]}, "structure_relaxed_by_DFT": {"cell_angstrom": [[8.387, 0.0, 0.0], [0.0, 8.387, 0.0], [0.0, 0.0, 25.657]], "elements": ["Ba", "Ba", "Ba", "Ba", "O", "O", "O", "O", "Zr", "Zr", "Zr", "Zr", "O", "O", "O", "O", "O", "O", "O", "O", "Ba", "Ba", "Ba", "Ba", "O", "O", "O", "O", "Zr", "Zr", "Zr", "Zr", "O", "O", "O", "O", "O", "O", "O", "O", "Pt", "Pt", "Pt", "Pt", "Pt", "Pt", "Pt", "Pt", "Pt", "Pt", "Pt", "Pt", "Pt", "Pt", "Pt", "Pt", "Pt", "Pt", "Pt", "Pt", "Pt", "Pt", "Pt", "Pt", "Pt", "Pt", "Pt", "Pt", "Pt", "Pt", "Pt", "Pt", "Pt", "Pt", "Pt", "Pt"], "positions_angstrom": [[8.387, 0.002, 11.614], [8.387, 4.191, 11.562], [4.193, 0.002, 11.562], [4.194, 4.195, 11.479], [2.171, 6.215, 11.696], [2.173, 2.174, 11.7], [6.216, 6.216, 11.696], [6.214, 2.173, 11.699], [2.099, 6.288, 9.617], [2.099, 2.1, 9.619], [6.288, 6.288, 9.616], [6.288, 2.1, 9.619], [0.0, 6.305, 9.639], [0.0, 2.083, 9.643], [4.194, 6.308, 9.555], [4.194, 2.08, 9.555], [2.082, 0.001, 9.642], [2.081, 4.194, 9.554], [6.305, 0.001, 9.641], [6.306, 4.194, 9.554], [0.0, 0.0, 7.491], [0.0, 4.193, 7.491], [4.193, 0.0, 7.491], [4.193, 4.193, 7.491], [2.097, 6.29, 7.491], [2.097, 2.097, 7.491], [6.29, 6.29, 7.491], [6.29, 2.097, 7.491], [2.097, 6.29, 5.516], [2.097, 2.097, 5.516], [6.29, 6.29, 5.516], [6.29, 2.097, 5.516], [8.386, 6.29, 5.502], [8.386, 2.097, 5.502], [4.193, 6.29, 5.502], [4.193, 2.097, 5.502], [2.096, 8.386, 5.5], [2.096, 4.193, 5.5], [6.29, 8.386, 5.5], [6.29, 4.193, 5.5], [10.948, 10.938, 13.74], [11.206, 8.38, 14.448], [10.926, 14.22, 13.732], [8.385, 11.191, 14.446], [8.383, 8.371, 14.566], [8.385, 13.93, 14.454], [14.212, 10.934, 13.738], [13.945, 8.38, 14.45], [14.232, 14.224, 13.729], [12.584, 12.598, 15.17], [12.576, 10.05, 16.08], [12.576, 6.739, 16.112], [10.043, 12.564, 16.093], [9.854, 9.844, 16.253], [9.857, 6.901, 16.25], [6.734, 12.564, 16.101], [6.913, 9.845, 16.253], [6.909, 6.9, 16.249], [11.178, 11.168, 18.084], [11.178, 8.373, 18.084], [11.178, 13.964, 18.084], [8.383, 11.168, 18.084], [8.383, 8.373, 18.084], [8.383, 13.964, 18.084], [13.974, 11.168, 18.084], [13.974, 8.373, 18.084], [13.974, 13.964, 18.084], [12.576, 12.566, 20.047], [12.576, 9.77, 20.047], [12.576, 6.975, 20.047], [9.781, 12.566, 20.047], [9.781, 9.77, 20.047], [9.781, 6.975, 20.047], [6.985, 12.566, 20.047], [6.985, 9.77, 20.047], [6.985, 6.975, 20.047]]}, "run_times": ["search of a film's placings with PET-MAD (76 atoms): 66 s on 16 vCPUs (AMD EPYC).", "r²SCAN+rVV10 relaxation of a slab, 5 runs (36 to 76 atoms): 34 to 351 s each on 16 vCPUs (AMD EPYC, Intel Xeon).", "r²SCAN+rVV10 levels of a slab (76 atoms): 58 s on 16 vCPUs (AMD EPYC)."]}